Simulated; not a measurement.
{"formula": "Ba4MnTaO8", "space_group": "Cmmm", "property": "quasiparticle band gap", "method": {"name": "G₀W₀ from r²SCAN, without phonons or spin–orbit coupling, but for the values that name the coupling", "program": "VASP 6.6.1", "known_error": "In our tests on 16 magnetic insulators of 3d metals, G₀W₀ from r²SCAN missed the measured gap, mostly an optical one, by 0.35 eV on average and by 1.1 at worst, and was usually too narrow."}, "notes": ["The d orbitals of Mn are filled as in the ground state, but neither r²SCAN nor G₀W₀ has a U.", "Whether the gap is direct is judged in the zone of the magnetic cell, which is twice as large as the crystal's primitive cell and folds its bands.", "VASP gives the quasiparticle levels, in the ground state's magnetic order, and our own scripts extrapolate them in k-points and basis and interpolate them between k-points.", "The remaining notes are on the crystal's structure and ground state.", "r²SCAN+U can choose the wrong magnetic order, or give one to a crystal that really has none."], "structure": {"cell": {"a": 5.821, "b": 13.144, "c": 5.808}, "sites": [["Ba", "4i", 0, 0.3541, 0], ["Ba", "4j", 0, 0.1431, 0.5], ["Mn", "2a", 0, 0, 0], ["Ta", "2c", 0.5, 0, 0.5], ["O", "4i", 0, 0.1477, 0], ["O", "4j", 0, 0.3464, 0.5], ["O", "8o", 0.2592, 0, 0.2582]], "relaxed_in": "r²SCAN+U (U = 1.7 eV on Mn)", "starting_structure": "a calculated one, made by putting other elements into a structure from the Materials Project or the Crystallography Open Database and relaxing it with the learned potential PET-OMat"}, "values": {"band_gap_eV": 2.18, "gap_type": "indirect", "least_direct_gap_eV": 2.62, "numerical_error_eV": 0.19, "band_gap_with_spin_orbit_eV": 2.17, "band_gap_in_r²SCAN_eV": 0.9, "quasiparticle_weight_at_valence_top": 0.72, "quasiparticle_weight_at_conduction_bottom": 0.71}, "ground_state": {"method": "r²SCAN+U", "program": "our DFT code", "energy_above_hull_meV_per_atom": 0, "band_gap_eV": 1.24, "band_gap_with_spin_orbit_eV": 1.24, "magnetic_order": "antiferromagnetic"}, "notes_on_the_results": {"notes": ["By their charge within the atoms' spheres, the states at the top are 54% Mn d and 37% O p, and those at the bottom 56% Mn d and 20% O p. In these runs r²SCAN's own gap is 0.90 eV. The electrons' permittivity ε∞, in the RPA on r²SCAN's orbitals, is 4.1 on the finest mesh. The quasiparticles' weights Z are 0.72 at the top and 0.71 at the bottom.", "Convergence: meshes of 2, 8 and 12 k-points, with the screening and the empty bands cut off at 100 eV, put the two edge states 2.35 eV apart. Extrapolating the mesh changes that by 0.00 eV, and extrapolating the basis by −0.18 eV. These steps are numerical, and only their sum is G₀W₀'s gap. The basis's effect was found on a coarse mesh, in the chemical cell with parallel spins, with cutoffs of up to 370 eV, and carried to these states by a fit on their orbitals. The gap's numerical error is about ±0.19 eV, mostly from the basis.", "With spin–orbit coupling and the spins along c, the gap is 2.17 eV. The shifts are those of like states in PBEsol+U, at the edges' k-points and others near them in energy. They are found in a fixed potential, so any reordering of the d orbitals is left out. Self-consistent r²SCAN+U was tried first, but didn't finish, or didn't reach this state or find its like levels."]}, "run_times": {"this_property": ["Our DFT code, r²SCAN+U single point with band energies (28 atoms, 128 k-points, bands at 3 k-points, spin-polarised): 45 s on 16 vCPUs (Intel Xeon)."]}}